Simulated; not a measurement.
{"material": "Im-3m W(111) on P6₃/mmc Hf₂S(0001)", "family": "joints between two conductors", "design": {"substrate": "Hf2S", "film": "W", "fit": 1}, "method": "One abrupt interface between two stoichiometric slabs in vacuum, at 0 K, with the film strained to the substrate. Indices are on the axes of each space group's standard setting. Each crystal was relaxed beforehand in r²SCAN+rVV10 in VASP. The learned potential PET-MAD ranked its faces and endings, and with D3 chose the arrangement, and but for magnetic metals and some other magnets set the film's thinning and inner displacements and each slab's far face, which DFT holds as they are. r²SCAN+rVV10 in our DFT code (PAW, 480 eV, dipole correction) relaxed up to 6 Å on each side of the interface, and the same atoms of each slab alone, for up to three pairs of endings. The values are those of the pair with the highest work of separation less the cost of its two cuts, which is the potential's less what the bare slabs gain in DFT.", "check_against_measurements": {"summary": "The works were compared with published values for 30 pairs. The 6 pairs of solid elements, whose values rest on estimated surface energies, were 0.27 J/m² off (root mean square), but the 24 of a metal on a carbide, nitride or boride, mostly measured as liquid drops and then raised by 28% (the median by which the solid metals' calculated surface energies exceed their liquids' measured surface tensions), were 1.3 J/m² too high on average, and their differences hardly beat predicting none (1.15 against 1.26 J/m²). The work functions of 41 faces, nearly all of elements, were 0.31 eV off, and 0.11 eV too low on average. Works between other compounds, and the distance, are unchecked. About a fifth of the library was added after this comparison: most of its magnets, ordered alloys and semimetals, every crystal of over 24 atoms, and those with Pr, Nd or a noble gas.", "properties": {"work of separation": {"bar": "missed, with an error in a change of 1.18 J/m², against a bar of 0.45 and 1.44 for predicting no change", "least_change_taken_as_resolved": "1.45 J/m²"}, "contact potential": {"bar": "missed, with an error in a change of 0.41 eV, against a bar of 0.30 and 0.82 for predicting no change", "least_change_taken_as_resolved": "0.45 eV"}}}, "warnings": ["Nothing tests how far the two crystals would react in time, or whether this interface could be grown. Other faces, endings or oxygen contents can give very different values."], "substrate": {"formula": "Hf2S", "space_group": "P6_3/mmc", "lattice_lengths_A": [3.366, 3.366, 11.71], "face": "(0001)", "cells_in_the_ending": 1, "outer_planes_before_relaxing": "Hf, Hf at 2.3 Å", "on_the_relaxed_bare_face": "each element's outermost atom lies at a depth of 0.0 Å for Hf and 4.1 Å for S", "bare_work_function_eV": 4.49}, "film": {"formula": "W", "space_group": "Im-3m", "lattice_lengths_A": [3.159, 3.159, 3.159], "face": "(111)", "cells_in_the_ending": 1, "outer_planes_before_relaxing": "W, W at 0.9 Å, W at 1.8 Å, W at 2.7 Å", "note": "The lattice lengths are the unstrained crystal's, and the bare levels the strained film's.", "bare_work_function_eV": 4.26}, "fit": "4 cells of W(111) on 7 of Hf₂S(0001), with [1-10] along [5-4-10], in 68.7 Å² and 94 atoms; the film is strained by −0.3% and −0.3% in the plane and +0.4% along its normal", "values": {"work_of_separation_J_per_m2": 4.55, "shortest_distance_across_A": 2.63, "contact_potential_eV": -0.22}, "standard_errors": {}, "definitions": {"work_of_separation_J_per_m2": "The energy to part the interface into two relaxed slabs, with the film still strained.", "shortest_distance_across_A": "The shortest distance between an atom of the substrate and one of the film.", "contact_potential_eV": "The film's work function less the substrate's, on the bare faces that join."}, "search": ["the learned potential PET-MAD, with D3's dispersion, relaxed 32 placings of 2 pairs of endings, and has a work of separation of 5.11 J/m² for this one", "Hf₂S ends, before relaxing and in one cell of its face, in Hf, Hf at 2.3 Å"], "other_endings": [], "bonding": "shortest distance across 2.63 Å (W–Hf, the film's atom first); contacts within 1.17 times their covalent radii and 0.7 Å of both atoms' shortest: W–Hf 36.4 per nm² at 2.63–3.35 Å", "structure": {"cell_A": [[-1.683, 8.744, 0.0], [-6.732, -5.83, 0.0], [0.0, 0.0, 35.84]], "symbols": "S Hf Hf S Hf Hf S Hf Hf S Hf Hf S Hf Hf S Hf Hf S Hf Hf S Hf Hf S Hf Hf S Hf Hf S Hf Hf S Hf Hf S Hf Hf S Hf Hf W W W W W W W W W W W W W W W W W W W W W W W W W W W W W W W W W W W W W W W W W W W W W W W W W W W W", "substrate_atoms": 42, "positions_from_the_learned_potential_A": [[-5.05, -2.92, 6.85], [-5.05, -0.97, 8.39], [-3.37, -1.94, 10.8], [-5.14, -2.93, 12.54], [-3.52, -1.92, 14.14], [-5.35, -0.54, 16.44], [-6.73, -0.0, 6.85], [-6.73, 1.94, 8.39], [-5.05, 0.97, 10.8], [-6.74, -0.03, 12.59], [-4.95, 1.09, 14.15], [-5.6, 2.37, 16.91], [-3.37, -0.0, 6.85], [-3.36, 1.94, 8.39], [-1.68, 0.97, 10.8], [-3.37, 0.0, 12.46], [-1.62, 0.84, 14.14], [-2.82, 2.0, 16.43], [-5.05, 2.91, 6.85], [-5.05, 4.86, 8.39], [-3.37, 3.89, 10.8], [-5.02, 2.99, 12.54], [-3.5, 4.12, 14.51], [-4.29, -3.14, 16.86], [-1.68, 8.74, 6.85], [-6.73, -3.89, 8.39], [-6.73, 3.89, 10.8], [-8.36, 2.85, 12.53], [-6.73, 3.88, 14.27], [-0.19, 0.79, 16.89], [-1.68, 2.91, 6.85], [-1.68, 4.86, 8.39], [-6.73, -1.94, 10.8], [-1.7, 2.94, 12.58], [-6.87, -2.18, 14.53], [-1.69, 4.89, 17.02], [-3.37, 5.83, 6.85], [-1.68, -0.97, 8.39], [-1.68, 6.8, 10.8], [-3.34, 5.84, 12.59], [-1.42, 6.81, 14.5], [-1.93, -1.41, 16.43], [-4.21, 4.4, 28.99], [-1.68, 4.89, 28.25], [-3.37, 6.83, 27.46], [-3.37, 0.03, 26.49], [-1.69, 4.89, 25.57], [-3.37, 6.83, 24.66], [-4.21, 4.41, 23.74], [-1.69, 4.89, 22.83], [-3.37, 6.83, 21.91], [-4.21, 4.39, 21.02], [-1.69, 4.89, 20.12], [-3.37, 6.79, 19.18], [-4.13, 4.34, 18.31], [-3.36, 0.03, 28.99], [-0.84, 0.52, 28.25], [-2.53, 2.46, 27.46], [-4.21, 4.4, 26.49], [-0.84, 0.52, 25.57], [-2.53, 2.46, 24.66], [-3.37, 0.03, 23.74], [-0.85, 0.52, 22.82], [-2.53, 2.46, 21.91], [-3.37, 0.03, 21.01], [-0.84, 0.53, 20.07], [-2.49, 2.49, 19.17], [-3.37, 0.04, 18.39], [-7.57, 1.49, 28.99], [-5.05, 1.97, 28.25], [-6.73, 3.92, 27.46], [-6.73, -2.88, 26.49], [-5.05, 1.98, 25.57], [-6.73, 3.92, 24.66], [-7.58, 1.49, 23.74], [-5.05, 1.98, 22.82], [-6.74, 3.92, 21.93], [-7.59, 1.5, 21.02], [-5.07, 1.97, 20.08], [-6.73, 3.92, 19.21], [-7.67, 1.45, 18.31], [-6.73, -2.88, 28.99], [-4.21, -2.4, 28.25], [-5.89, -0.46, 27.46], [-7.57, 1.49, 26.49], [-4.21, -2.4, 25.57], [-5.89, -0.45, 24.66], [-6.74, -2.88, 23.74], [-4.21, -2.39, 22.82], [-5.89, -0.45, 21.92], [-6.72, -2.88, 21.01], [-4.2, -2.41, 20.07], [-5.94, -0.43, 19.18], [-6.72, -2.78, 18.29]], "relaxed_positions_A": [[-5.05, -2.92, 6.85], [-5.05, -0.97, 8.39], [-3.37, -1.94, 10.8], [-5.13, -2.92, 12.54], [-3.48, -1.92, 14.15], [-5.26, -0.66, 16.5], [-6.73, -0.0, 6.85], [-6.73, 1.94, 8.39], [-5.05, 0.97, 10.8], [-6.74, -0.03, 12.58], [-4.97, 1.06, 14.16], [-5.84, 2.31, 16.79], [-3.37, -0.0, 6.85], [-3.36, 1.94, 8.39], [-1.68, 0.97, 10.8], [-3.36, 0.0, 12.44], [-1.65, 0.87, 14.18], [-2.99, 2.0, 16.5], [-5.05, 2.91, 6.85], [-5.05, 4.86, 8.39], [-3.37, 3.89, 10.8], [-5.02, 2.99, 12.54], [-3.5, 4.12, 14.5], [-4.13, -3.32, 16.76], [-1.68, 8.74, 6.85], [-6.73, -3.89, 8.39], [-6.73, 3.89, 10.8], [-8.38, 2.85, 12.54], [-6.75, 3.89, 14.26], [-0.17, 0.95, 16.87], [-1.68, 2.91, 6.85], [-1.68, 4.86, 8.39], [-6.73, -1.94, 10.8], [-1.71, 2.94, 12.59], [-6.87, -2.16, 14.5], [-1.68, 4.87, 17.07], [-3.37, 5.83, 6.85], [-1.68, -0.97, 8.39], [-1.68, 6.8, 10.8], [-3.33, 5.84, 12.58], [-1.43, 6.8, 14.49], [-1.86, -1.35, 16.49], [-4.19, 4.37, 29.07], [-1.67, 4.85, 28.34], [-3.35, 6.8, 27.54], [-3.35, -0.0, 26.58], [-1.67, 4.86, 25.66], [-3.35, 6.8, 24.74], [-4.2, 4.37, 23.82], [-1.67, 4.86, 22.91], [-3.36, 6.81, 22.0], [-4.2, 4.36, 21.1], [-1.67, 4.87, 20.21], [-3.36, 6.76, 19.26], [-4.1, 4.26, 18.42], [-3.35, -0.0, 29.07], [-0.83, 0.48, 28.34], [-2.51, 2.42, 27.54], [-4.19, 4.37, 26.58], [-0.83, 0.48, 25.66], [-2.51, 2.43, 24.74], [-3.36, 0.0, 23.82], [-0.83, 0.5, 22.9], [-2.51, 2.43, 22.0], [-3.36, 0.0, 21.1], [-0.85, 0.51, 20.16], [-2.46, 2.46, 19.25], [-3.33, 0.02, 18.44], [-7.56, 1.45, 29.07], [-5.03, 1.94, 28.34], [-6.72, 3.88, 27.54], [-6.72, -2.92, 26.58], [-5.04, 1.94, 25.66], [-6.72, 3.89, 24.74], [-7.56, 1.46, 23.82], [-5.04, 1.95, 22.9], [-6.72, 3.89, 21.99], [-7.57, 1.47, 21.1], [-5.02, 1.94, 20.16], [-6.72, 3.89, 19.27], [-7.71, 1.46, 18.44], [-6.72, -2.92, 29.07], [-4.19, -2.43, 28.34], [-5.88, -0.49, 27.54], [-7.56, 1.46, 26.58], [-4.2, -2.43, 25.66], [-5.88, -0.49, 24.74], [-6.72, -2.91, 23.82], [-4.19, -2.43, 22.9], [-5.87, -0.48, 22.0], [-6.7, -2.91, 21.09], [-4.19, -2.4, 20.15], [-5.92, -0.44, 19.26], [-6.64, -2.73, 18.38]], "largest_force_eV_per_A": 0.065}, "run_times": ["structure search with the learned potential PET-MAD and D3 (94 atoms): 171 s on 16 vCPUs (AMD EPYC).", "r²SCAN+rVV10 relaxation of a slab in our DFT code, 3 runs (42 to 94 atoms): 20 to 184 s each on 16 vCPUs (AMD EPYC).", "r²SCAN+rVV10 single point of a slab in our DFT code, 3 runs (42 to 94 atoms): 18 to 175 s each on 16 vCPUs (AMD EPYC, Intel Xeon)."]}